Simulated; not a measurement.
{"material": "Hf0.5Zr0.5O2 with Ce on 6.25% of the cation sites, as a (001) film at -3% biaxial strain", "series": ["Hf0.5Zr0.5O2 with 2 X on cation sites, in a cell of 32 formula units, as a (001) film at -3% strain: the element X changes", "Hf0.5Zr0.5O2 with 2 Ce on cation sites, in a cell of 32 formula units, as a (001) film: the strain changes", "Fluorite oxides with 2 Ce on cation sites, in a cell of 32 formula units, as a (001) film at -3% strain: the host changes"], "method": "Plane-wave PAW DFT in our DFT code, with static nuclei, in a neutral periodic cell of 32 formula units, Hf15Zr15Ce2O64. Structures were searched with the learned potential PET-MAD, which also proposed the steps, and relaxed on r²SCAN+rVV10's forces at the k-point (¼, ¼, ¼). Values in r²SCAN, PBEsol and LDA are each relaxed again in that functional, on its own lattice, and HSE06's are single points on the r²SCAN+rVV10 structures. Energies, gaps and charges are taken on four k-points that include Γ, after a search for lower electronic states, which also tries spin in the main method, and in the others if the gap is narrow. A gap is between the last filled and the first empty level there, a defect's included. The smooth cutoff is centred at 570 eV, or 510 eV in HSE06. The film is a bulk cell with no surfaces, whose plane is held at this strain from the same composition's stress-free polar phase (positive is tensile). It can stretch and shear out of that plane. The polar phase's long axis is a, its polar and spacer layers alternate along b, and its polar axis is c. Space groups are those of the pure oxides. Each phase was tested for a plateau by relaxing its atoms further, towards 0.001 eV/Å, and then its cell if they moved, and any fall of over 0.5 meV per formula unit was kept. The cations are in one fixed quasi-random arrangement. Coordinations are Hoppe's effective ones, with their weighted bond lengths. The search for the tetragonal phase leans against forms in which Hf and Zr lose their eighth bond, and of two searches for a sevenfold phase, one that keeps it whole is preferred to one that half collapses. Each rival phase is clamped to the same plane, in the lowest of the orientations that fit it best. The polar phase has the film's named orientation, and is listed again in its own lowest one, which is the fair match for its rivals. Lattices are in the first one's axes. The orientations that are tried follow the pure phase's shape and symmetry, so with dopants or vacancies an untried one can lie lower. The other methods keep the main one's orientations, which needn't be their lowest, as the functionals differ in how far they favour a denser one. A phase that wasn't found may last in an orientation that fits less well. Two cells' levels are lined up by the mean electrostatic potential at their O atoms. There is no vibrational, surface or interface energy.", "known_errors": ["The checks against measurements give mean differences, for r²SCAN+rVV10 unless another method is named. Our marks were set beforehand. A value's is in brackets, and changes between compositions or stresses have to be within 50% of their size, with 80% going the right way.", "The polar phase's lattice constants, against measured ones of HfO2 with Ce, Y or Zr and of ZrO2: 0.6% off on 16 values (mark 1%). This met our marks.", "The HSE06 gap, against a film of Hf0.5Zr0.5O2: 6% too high on 1 value (mark 10%). This met our marks.", "The tetragonal phase's energy over the monoclinic's at 0 K, against the heats of that change in hot HfO2 and ZrO2: 28% too high on 2 values (mark 30%); the change is 98% off. This missed our marks.", "Whether the dopants with which one lab found a high remanent polarisation (Y, La, Sr, Ba, Nd, Sm and Er) favour polar over monoclinic HfO2, at 6.25%, more than those with a low one (Al, Ga, In, Mg, Co and Ni): 42 of 42 pairs go the right way. This met our marks. The order within either group wasn't tested.", "Which way HfO2's phases move with more Y, Sr, Ba, Mg or Ce, against experiment: 5 of 6 go the right way. This met our marks. The wrong one is Mg's.", "Other dopants weren't checked, nor the effects of vacancies or strain.", "VASP's r²SCAN+rVV10 differs by 6% on 23 energies (of 36 meV per formula unit on average).", "In undoped crystals, on 33 energies (of 47 meV per formula unit on average), the differences from the RPA are 6% for r²SCAN+rVV10, 33% for r²SCAN, 13% for PBEsol, 35% for LDA and 50% for HSE06.", "A doped cell's stress-free phases are searched twice, the second time harder. So a lower form may remain.", "Another quasi-random arrangement of the dopants changed 84 energies between phases by 24% on average, and 28 meV per formula unit at most."], "doubts": ["Some of these results are doubtful; see the notes after them."], "energy_over_the_polar_phase_meV_per_formula_unit": {"monoclinic (P2₁/c)": {"r²SCAN+rVV10": -14.6, "r²SCAN": -31.8, "PBEsol": -30.1, "LDA": -15.3, "HSE06": -38.8, "methods_agree_on_the_sign": "yes"}, "antipolar orthorhombic (Pbca)": {"r²SCAN+rVV10": -86.8, "r²SCAN": -80.4, "PBEsol": -80.3, "LDA": -85.6, "HSE06": -82.0, "methods_agree_on_the_sign": "yes"}, "tetragonal (P4₂/nmc)": {"r²SCAN+rVV10": 5.4, "r²SCAN": 8.8, "PBEsol": 1.4, "LDA": -14.1, "HSE06": 2.0, "methods_agree_on_the_sign": "no"}, "non-polar orthorhombic (Pbcn)": {"r²SCAN+rVV10": 22.1, "r²SCAN": -17.7, "PBEsol": 22.9, "HSE06": -46.1, "methods_agree_on_the_sign": "no among these, but there is no value in LDA"}, "best-oriented polar": {"r²SCAN+rVV10": -63.3, "r²SCAN": -61.1, "PBEsol": -60.1, "LDA": -63.0, "HSE06": -64.6, "methods_agree_on_the_sign": "yes"}}, "lowest_of_these": {"r²SCAN+rVV10": "antipolar", "r²SCAN": "antipolar", "PBEsol": "antipolar", "LDA": "antipolar", "HSE06": "antipolar"}, "changes": {"from": "Hf0.5Zr0.5O2 with Ce on 6.25% of the cation sites, as a (001) film at 0% biaxial strain", "the monoclinic (P2₁/c) phase's energy over that of the polar phase in the film's named orientation, in meV per formula unit": {"r²SCAN+rVV10": 4.5, "r²SCAN": 1.6, "PBEsol": 6.0, "LDA": 8.7, "HSE06": 3.5, "methods_agree_on_the_sign": "too close to tell"}, "the antipolar orthorhombic (Pbca) phase's energy over that of the polar phase in the film's named orientation, in meV per formula unit": {"r²SCAN+rVV10": -75.5, "r²SCAN": -73.3, "PBEsol": -71.7, "LDA": -74.8, "HSE06": -77.4, "methods_agree_on_the_sign": "yes"}, "the tetragonal (P4₂/nmc) phase's energy over that of the polar phase in the film's named orientation, in meV per formula unit": {"r²SCAN+rVV10": -41.9, "PBEsol": -42.3, "LDA": -49.0, "HSE06": -45.8, "methods_agree_on_the_sign": "yes among these, but there is no value in r²SCAN", "note": "The other case's record lists a doubt on this."}, "the non-polar orthorhombic (Pbcn) phase's energy over that of the polar phase in the film's named orientation, in meV per formula unit": {"r²SCAN+rVV10": -78.0, "r²SCAN": -80.1, "PBEsol": -73.7, "HSE06": -81.0, "methods_agree_on_the_sign": "yes among these, but there is no value in LDA", "note": "The other case's record lists a doubt on this."}, "the best-oriented polar phase's energy over that of the polar phase in the film's named orientation, in meV per formula unit": {"r²SCAN+rVV10": -63.3, "r²SCAN": -61.1, "PBEsol": -60.1, "LDA": -63.0, "HSE06": -64.6, "methods_agree_on_the_sign": "yes"}, "the polar phase's gap, in eV": {"r²SCAN+rVV10": 0.14, "r²SCAN": 0.14, "PBEsol": 0.12, "LDA": 0.11, "HSE06": 0.19, "methods_agree_on_the_sign": "yes"}, "the polar phase's last filled and first empty levels, in eV": {"HSE06": [0.05, 0.24]}}, "phases": {"polar orthorhombic (Pca2₁)": {"search": "PET-MAD relaxed 17 starts, of which 17 kept this phase, and r²SCAN+rVV10 refined 1.", "r²SCAN+rVV10": {"a_b_c_A": [5.112, 4.915, 5.201], "angles_deg": [89.5, 90.1, 90.0], "volume_per_cation_site_A3": 32.67, "by_element": {"Ce": {"coordination": 6.6, "bond_A": 2.237, "bader_charge_e": 2.4}, "Hf": {"coordination": 6.8, "bond_A": 2.112, "bader_charge_e": 2.72}, "Zr": {"coordination": 6.8, "bond_A": 2.123, "bader_charge_e": 2.68}, "O": {"coordination": 3.4, "bond_A": 2.12, "bader_charge_e": -1.34}}, "mean_anion_shifts_from_fluorite_A": {"tetragonal_along_a": 0.334, "polar_along_c": 0.3, "antipolar_along_c": 0.302}, "mean_stress_in_the_plane_GPa": -15.1, "rms_shift_from_the_pure_phase_A": 0.09}, "r²SCAN": {"a_b_c_A": [5.127, 4.926, 5.213], "angles_deg": [89.6, 90.1, 90.0]}, "PBEsol": {"a_b_c_A": [5.103, 4.909, 5.196], "angles_deg": [89.5, 90.1, 90.0]}, "LDA": {"a_b_c_A": [5.058, 4.874, 5.16], "angles_deg": [89.5, 90.1, 90.0]}, "gap_eV": {"r²SCAN+rVV10": 2.52, "r²SCAN": 2.47, "PBEsol": 2.21, "LDA": 2.26, "HSE06": 4.18}}, "monoclinic (P2₁/c)": {"search": "PET-MAD relaxed 20 starts, of which 20 kept this phase, and r²SCAN+rVV10 refined 4.", "r²SCAN+rVV10": {"a_b_c_A": [5.112, 4.915, 5.42], "angles_deg": [97.4, 90.0, 90.0], "volume_per_cation_site_A3": 33.76, "by_element": {"Ce": {"coordination": 6.5, "bond_A": 2.22, "bader_charge_e": 2.4}, "Hf": {"coordination": 6.6, "bond_A": 2.103, "bader_charge_e": 2.71}, "Zr": {"coordination": 6.6, "bond_A": 2.116, "bader_charge_e": 2.67}, "O": {"coordination": 3.3, "bond_A": 2.114, "bader_charge_e": -1.34}}, "mean_stress_in_the_plane_GPa": -14.3}, "r²SCAN": {"a_b_c_A": [5.127, 4.926, 5.472], "angles_deg": [97.6, 90.0, 90.0]}, "PBEsol": {"a_b_c_A": [5.103, 4.909, 5.439], "angles_deg": [97.8, 90.0, 90.0]}, "LDA": {"a_b_c_A": [5.058, 4.874, 5.38], "angles_deg": [97.8, 90.0, 90.0]}, "gap_eV": {"r²SCAN+rVV10": 2.7, "r²SCAN": 2.63, "PBEsol": 2.38, "LDA": 2.45, "HSE06": 4.38}, "last_filled_and_first_empty_levels'_shifts_from_the_polar_phase_eV": {"HSE06": [-0.12, 0.07]}}, "antipolar orthorhombic (Pbca)": {"search": "PET-MAD relaxed 18 starts, of which 18 kept this phase, and r²SCAN+rVV10 refined 1.", "r²SCAN+rVV10": {"a_b_c_A": [5.112, 4.915, 5.306], "angles_deg": [90.0, 90.2, 90.0], "volume_per_cation_site_A3": 33.33, "by_element": {"Ce": {"coordination": 6.7, "bond_A": 2.254, "bader_charge_e": 2.41}, "Hf": {"coordination": 6.8, "bond_A": 2.131, "bader_charge_e": 2.73}, "Zr": {"coordination": 6.8, "bond_A": 2.144, "bader_charge_e": 2.69}, "O": {"coordination": 3.4, "bond_A": 2.14, "bader_charge_e": -1.34}}, "mean_stress_in_the_plane_GPa": -3.8}, "r²SCAN": {"a_b_c_A": [5.127, 4.926, 5.315], "angles_deg": [90.0, 90.2, 90.0]}, "PBEsol": {"a_b_c_A": [5.103, 4.909, 5.299], "angles_deg": [90.0, 90.2, 90.0]}, "LDA": {"a_b_c_A": [5.058, 4.874, 5.26], "angles_deg": [90.0, 90.2, 90.0]}, "gap_eV": {"r²SCAN+rVV10": 2.61, "r²SCAN": 2.57, "PBEsol": 2.32, "LDA": 2.37, "HSE06": 4.24}, "last_filled_and_first_empty_levels'_shifts_from_the_polar_phase_eV": {"HSE06": [-0.2, -0.14]}}, "tetragonal (P4₂/nmc)": {"search": "PET-MAD relaxed 18 starts, of which 18 kept this phase, and r²SCAN+rVV10 refined 2.", "r²SCAN+rVV10": {"a_b_c_A": [5.112, 4.915, 5.255], "volume_per_cation_site_A3": 33.01, "by_element": {"Ce": {"coordination": 7.5, "bond_A": 2.272, "bader_charge_e": 2.41}, "Hf": {"coordination": 6.4, "bond_A": 2.121, "bader_charge_e": 2.73}, "Zr": {"coordination": 6.7, "bond_A": 2.142, "bader_charge_e": 2.69}, "O": {"coordination": 3.3, "bond_A": 2.139, "bader_charge_e": -1.35}}, "mean_stress_in_the_plane_GPa": -8.9, "rms_shift_from_the_pure_phase_A": 0.06, "share_of_Hf_and_Zr_with_eight_bonds_of_those_that_vacancies_allow": 1}, "r²SCAN": {"a_b_c_A": [5.127, 4.926, 5.281]}, "PBEsol": {"a_b_c_A": [5.103, 4.909, 5.235]}, "LDA": {"a_b_c_A": [5.058, 4.874, 5.168]}, "gap_eV": {"r²SCAN+rVV10": 2.77, "r²SCAN": 2.71, "PBEsol": 2.46, "LDA": 2.54, "HSE06": 4.32}, "last_filled_and_first_empty_levels'_shifts_from_the_polar_phase_eV": {"HSE06": [-0.12, 0.01]}}, "non-polar orthorhombic (Pbcn)": {"search": "PET-MAD relaxed 17 starts, of which 17 kept this phase, and r²SCAN+rVV10 refined 1.", "r²SCAN+rVV10": {"a_b_c_A": [5.112, 4.915, 5.779], "angles_deg": [90.0, 90.1, 90.0], "volume_per_cation_site_A3": 36.3, "by_element": {"Ce": {"coordination": 5.8, "bond_A": 2.219, "bader_charge_e": 2.43}, "Hf": {"coordination": 5.8, "bond_A": 2.071, "bader_charge_e": 2.73}, "Zr": {"coordination": 5.7, "bond_A": 2.081, "bader_charge_e": 2.69}, "O": {"coordination": 2.9, "bond_A": 2.082, "bader_charge_e": -1.35}}, "mean_stress_in_the_plane_GPa": -6.7}, "r²SCAN": {"a_b_c_A": [5.127, 4.926, 5.821]}, "PBEsol": {"a_b_c_A": [5.103, 4.909, 5.786], "angles_deg": [90.0, 90.1, 90.0]}, "gap_eV": {"r²SCAN+rVV10": 2.53, "r²SCAN": 2.52, "PBEsol": 2.27, "HSE06": 4.24}, "last_filled_and_first_empty_levels'_shifts_from_the_polar_phase_eV": {"HSE06": [-0.3, -0.24]}}, "best-oriented polar": {"search": "PET-MAD relaxed 18 starts, of which 18 kept this phase, and r²SCAN+rVV10 refined 2.", "r²SCAN+rVV10": {"a_b_c_A": [5.112, 4.915, 5.329], "volume_per_cation_site_A3": 33.47, "by_element": {"Ce": {"coordination": 6.6, "bond_A": 2.251, "bader_charge_e": 2.41}, "Hf": {"coordination": 6.8, "bond_A": 2.127, "bader_charge_e": 2.73}, "Zr": {"coordination": 6.7, "bond_A": 2.139, "bader_charge_e": 2.69}, "O": {"coordination": 3.4, "bond_A": 2.136, "bader_charge_e": -1.34}}, "mean_stress_in_the_plane_GPa": -5.1}, "r²SCAN": {"a_b_c_A": [5.127, 4.926, 5.344]}, "PBEsol": {"a_b_c_A": [5.103, 4.909, 5.321]}, "LDA": {"a_b_c_A": [5.058, 4.874, 5.278]}, "gap_eV": {"r²SCAN+rVV10": 2.49, "r²SCAN": 2.45, "PBEsol": 2.2, "LDA": 2.25, "HSE06": 4.14}, "last_filled_and_first_empty_levels'_shifts_from_the_polar_phase_eV": {"HSE06": [-0.09, -0.14]}}}, "r²SCAN+rVV10_structure_of_the_polar_phase": {"cell_A": [[10.224, 0.0, 0.0], [0.0, 9.829, 0.0], [-0.012, 0.084, 10.402]], "fractional_positions": {"Ce": "0.0108 0.9999 0.0078; 0.2406 0.5027 0.2573", "Hf": "0.0163 0.0123 0.4995; 0.9821 0.2402 0.7505; 0.0137 0.5125 0.5045; 0.9824 0.7380 0.2521; 0.2675 0.2400 0.5027; 0.2671 0.7447 0.5032; 0.4858 0.2386 0.2465; 0.4841 0.2399 0.7500; 0.5160 0.5092 0.9987; 0.5164 0.5118 0.4999; 0.4848 0.7440 0.2491; 0.7333 0.0110 0.7486; 0.7650 0.2433 0.9988; 0.7672 0.2418 0.5002; 0.7646 0.7359 0.9970", "Zr": "0.9825 0.2423 0.2521; 0.0151 0.5114 0.9978; 0.9828 0.7391 0.7456; 0.2384 0.0109 0.2553; 0.2321 0.0119 0.7470; 0.2671 0.2374 0.9947; 0.2334 0.5089 0.7492; 0.2678 0.7371 0.9984; 0.5178 0.0088 0.9977; 0.5174 0.0124 0.4992; 0.4838 0.7411 0.7494; 0.7347 0.0110 0.2498; 0.7322 0.5106 0.2499; 0.7320 0.5085 0.7479; 0.7654 0.7428 0.4996", "O": "0.1333 0.1494 0.1292; 0.1220 0.1544 0.3778; 0.1271 0.1519 0.6238; 0.1229 0.1522 0.8699; 0.0596 0.4136 0.1808; 0.1815 0.4156 0.4550; 0.0588 0.4175 0.6907; 0.1872 0.4156 0.9379; 0.1228 0.6589 0.1217; 0.1182 0.6537 0.3811; 0.1302 0.6494 0.6244; 0.1201 0.6473 0.8723; 0.0662 0.9171 0.2102; 0.1897 0.9214 0.4455; 0.0618 0.9155 0.6828; 0.1901 0.9097 0.9274; 0.3831 0.0987 0.1238; 0.3728 0.1094 0.3754; 0.3807 0.1053 0.6234; 0.3717 0.1005 0.8719; 0.3190 0.3290 0.1718; 0.4259 0.3496 0.4192; 0.3135 0.3352 0.6841; 0.4365 0.3379 0.9282; 0.3876 0.6093 0.1213; 0.3750 0.6147 0.3816; 0.3798 0.6033 0.6249; 0.3707 0.6008 0.8741; 0.3144 0.8378 0.1839; 0.4347 0.8450 0.4289; 0.3145 0.8381 0.6823; 0.4381 0.8363 0.9326; 0.6302 0.1499 0.1240; 0.6210 0.1528 0.3749; 0.6308 0.1503 0.6251; 0.6194 0.1488 0.8743; 0.5618 0.4146 0.1809; 0.6824 0.4140 0.4350; 0.5617 0.4124 0.6797; 0.6840 0.4136 0.9324; 0.6309 0.6505 0.1252; 0.6191 0.6504 0.3749; 0.6286 0.6485 0.6244; 0.6190 0.6471 0.8752; 0.5683 0.9137 0.1832; 0.6857 0.9154 0.4307; 0.5638 0.9153 0.6825; 0.6887 0.9126 0.9310; 0.8751 0.1126 0.1303; 0.8701 0.1045 0.3773; 0.8797 0.1030 0.6242; 0.8629 0.1094 0.8707; 0.8115 0.3411 0.1816; 0.9331 0.3419 0.4327; 0.8133 0.3378 0.6802; 0.9357 0.3362 0.9337; 0.8777 0.6041 0.1242; 0.8696 0.6049 0.3744; 0.8775 0.6031 0.6237; 0.8674 0.5984 0.8729; 0.8239 0.8464 0.1692; 0.9347 0.8395 0.4341; 0.8122 0.8387 0.6811; 0.9324 0.8263 0.9228"}}, "notes_on_the_results": {"doubts": ["In LDA, the Pbcn phase relaxed to a structure nearer to the tetragonal phase. It ended 0.07 Å rms from the pure tetragonal phase, with 0 atoms over 0.7 Å from its sites, and 6% of the way to the polar phase."]}, "run_times": ["one phase's search with PET-MAD, and its r²SCAN+rVV10 relaxations in our DFT code, 10 runs (96 atoms): 177 to 394 s each on 4 vCPUs (AMD EPYC).", "tighter r²SCAN+rVV10 relaxations of the phases in our DFT code, 7 runs (96 atoms): 74 to 124 s each on 8 vCPUs (AMD EPYC, Intel Xeon).", "one phase's r²SCAN+rVV10 relaxations in our DFT code as a clamped film, with starts and steps from PET-MAD, 6 runs (96 atoms): 192 to 836 s each on 8 vCPUs (Intel Xeon).", "r²SCAN+rVV10 single points in our DFT code, with a search for lower electronic states and Bader charges (96 atoms): 1,641 s on 8 vCPUs (AMD EPYC).", "the phases, bands and saddle relaxed again in r²SCAN, in our DFT code, with steps from PET-MAD (96 atoms): 2,361 s on 8 vCPUs (AMD EPYC).", "tighter r²SCAN relaxations of the phases in our DFT code (96 atoms): 484 s on 8 vCPUs (Intel Xeon).", "r²SCAN single points in our DFT code, with a search for lower electronic states (96 atoms): 1,119 s on 8 vCPUs (AMD EPYC).", "the phases, bands and saddle relaxed again in PBEsol, in our DFT code, with steps from PET-MAD (96 atoms): 2,407 s on 8 vCPUs (Intel Xeon).", "tighter PBEsol relaxations of the phases in our DFT code (96 atoms): 278 s on 8 vCPUs (AMD EPYC).", "PBEsol single points in our DFT code, with a search for lower electronic states (96 atoms): 682 s on 8 vCPUs (AMD EPYC).", "the phases, bands and saddle relaxed again in LDA, in our DFT code, with steps from PET-MAD (96 atoms): 1,653 s on 8 vCPUs (AMD EPYC).", "tighter LDA relaxations of the phases in our DFT code (96 atoms): 218 s on 8 vCPUs (AMD EPYC).", "LDA single points in our DFT code, with a search for lower electronic states (96 atoms): 1,406 s on 8 vCPUs (Intel Xeon).", "HSE06 single points in our DFT code, with a search for lower electronic states (96 atoms): 3,172 s on 16 vCPUs (AMD EPYC)."]}